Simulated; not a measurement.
{"formula": "CrGa", "space_group": "R-3m", "property": "surface energy and work function", "of": {"face": "(1 1 -2 0)", "termination": "2 Ga, with 2 Cr at 0.15 Å beneath it as cut"}, "method": {"name": "r²SCAN on a slab", "program": "dft", "known_error": "In our r²SCAN tests on four faces of Fe and Ni, work functions were 0.25 to 1.0 eV too low, and Fe's mean surface energy matched measurement; other magnets' are untested."}, "notes": ["The slab was started in the crystal's magnetic order, and no other was tried at the face.", "The surface stress is rough: in our test on one face of a metal, it went from 0.8 to 1.9 N/m with the mesh and the thickness.", "The moments are sizes, for each element's outermost atoms, however deep those lie. Each is within a sphere whose radius is about 0.4 of its atom's shortest bond, so a change in that bond at the face changes the value by that alone.", "The cut breaks 26.8 Cr–Ga (2.58 to 2.70 Å) and 20.1 Ga–Ga (2.73 to 3.27 Å) bonds per nm², for the two new faces together.", "The slab is bare and stoichiometric. A learned potential (PET-OMat) chose its cut and starting positions, from which r²SCAN relaxed it. A reconstruction may have been missed, and no other thickness was tried.", "The remaining notes are on the crystal's structure and ground state.", "A real form can lie above another if it is made at high pressure or temperature. DFT can also misrank two forms, as r²SCAN puts rutile above anatase, and hcp Co above bcc.", "r²SCAN puts the magnetic metals Cr, Fe and Co too low in energy beside many of their compounds, so one that has been made can seem unstable, most of all where that element is among its competing phases.", "r²SCAN can give a metal moments that are too large, or that the real one lacks, and can choose the wrong order.", "r²SCAN's large moments on Cr made several metals' volumes over 5% too large in our tests."], "structure": {"cell": {"a": 12.985, "c": 7.963}, "sites": [["Cr", "3a", 0, 0, 0], ["Cr", "18h", 0.0744, 0.9256, 0.2527], ["Cr", "18h", 0.1196, 0.8804, 0.5779], ["Ga", "3b", 0, 0, 0.5], ["Ga", "18f", 0.3814, 0, 0], ["Ga", "18h", 0.115, 0.885, 0.9229]], "relaxed_in": "r²SCAN", "starting_structure": "a calculated one from the Materials Project", "slab": {"atoms": 52, "thickness_A": 13.0, "surface_cell": {"a": 7.95, "b": 7.96, "gamma": 70.5}}}, "values": {"surface_energy_J_per_m2": 1.31, "work_function_eV": 4.6, "tensile_surface_stress_averaged_over_directions_N_per_m": 1.8, "outer_atoms_move_out_from_slab_middle_A": {"Ga": 0.08}, "moment_within_spheres_of_topmost_atoms_μB": {"Cr": 3.4}, "their_moment_within_spheres_in_the_crystal_μB": {"Cr": 2.95}}, "ground_state": {"method": "r²SCAN", "program": "dft", "energy_above_hull_meV_per_atom": 59, "magnetic_order": "ferrimagnetic"}, "notes_on_the_results": {"notes": ["The remaining notes are on the crystal's structure and ground state.", "The crystal lies 59 meV per atom above another structure of this formula, one built by analogy with a form of MnGa, in space group P4/mmm."]}, "run_times": {"this_property": ["The learned potential PET-OMat, first guess at the structure, which DFT may not use (26 atoms): 8 s on 4 vCPUs (Intel Xeon).", "The learned potential PET-OMat, screening and relaxations of candidate slabs, 3 runs (at most 96 atoms): from 52 s (1 face) to 2.2 min (6 faces) on 16 vCPUs, summing to 4.3 min.", "r²SCAN relaxation in a fixed cell, 5 runs (spin-polarised, cell with vacuum): from 2.0 min (52 atoms, 25 k-points, 5 steps) to 8.8 min (78 atoms, 16 k-points, 6 steps) on 16 vCPUs (AMD EPYC), summing to 21 min.", "r²SCAN single point, 8 runs (spin-polarised): from 90 s (26 atoms, 490 k-points) to 5.2 min (78 atoms, 36 k-points, cell with vacuum) on 16 vCPUs, summing to 24 min.", "Together these used 13 vCPU-hours.", "These runs were for 5 cuts of its faces together."]}}